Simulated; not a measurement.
{"material": "amorphous SiO₂/largely crystalline HfO₂ with an oxide layer of 75% Po and 25% Ta", "family": "dipole layers between amorphous silica and largely crystalline hafnia", "design": {"dopant": "Po", "codopant": "Ta", "share": 25}, "added_cations_1e14_per_cm2": {"Po": 5.44, "Ta": 1.81}, "method": "Learned potentials made this structure. NEP89 quenched the two films, and PET-MAD relaxed them, and then, with every mass set to 25 u, melted the middle of the stack at 5000 K, held it at 3200 K for 4.5 ps, cooled it to 1400 K in 9 ps and then to 100 K, and relaxed it. r²SCAN at 500 eV (PAW, Γ point, dipole correction) then relaxed it for up to 12 steps, towards 0.12 eV/Å. Atoms tagged 0 stayed where the potentials put them, and those tagged 2 moved as one body. The undoped stacks' and crystalline oxides' values were calculated beforehand in the DFT code, with the same PAW files. A threshold shift is the vacuum step of a blank, which is the same stack with a layer of HfO₂, less this stack's.", "check_against_measurements": "This method missed its check: for six elements, differences between mean shifts were 0.32 V off, where 0.25 was allowed and predicting no change gives 0.44. That supports a large change's direction, and not its size. The other quantities are unchecked. No measured shift was compared for Po.", "limits": "There is no silicon channel, gate metal or fixed charge, and the layer was put at the interface by hand. The potentials have no explicit long-range electrostatics. PET-MAD's energies favour large dipoles more than r²SCAN's do, so it probably exaggerates differences between layers. The slab's free faces can set its gap. The melt's height is fixed by an assumed volume for each oxide, which the added thickness mostly repeats.", "note": "This is one small glass. Its step scatters from glass to glass by 0.6 to 1.2 V, depending on the layer, so only the mean of many is a prediction. A state's shares are as the DFT code divides it among the atoms, and another division would give other shares.", "zero_of_the_shifts": "The blank only adds HfO₂ to HfO₂, which should shift nothing, yet its vacuum step lies 0.26 ± 0.05 V from that of the stack with no layer, for an unknown cause. So the zero of these shifts is unsure by about that much, and those from the blank were mostly more negative than the measured ones.", "threshold_shift_of_all_cells_V": {"mean": -0.857, "standard_error": 0.063, "cells": 126, "mean_from_the_stack_with_no_layer": -0.587}, "r2SCAN": {"vacuum_step_hafnia_less_silica_eV": -0.233, "slab_gap_eV": 3.61, "highest_filled_state_shares": {"Si": 0.0, "O": 0.95, "Hf": 0.03, "Po": 0.02, "Ta": 0.01}, "lowest_empty_state_shares": {"Si": 0.0, "O": 0.48, "Hf": 0.12, "Po": 0.37, "Ta": 0.02}, "threshold_shift_V": -0.164, "largest_force_left_eV_per_angstrom": 0.343, "dopants": {"Po": {"effective_coordination_number": 4.67, "oxygen_bond_angstrom": 2.168, "share_of_its_oxygens_on_Si": 0.22, "share_of_its_oxygens_on_Hf": 0.7}, "Ta": {"effective_coordination_number": 4.64, "oxygen_bond_angstrom": 1.905, "share_of_its_oxygens_on_Si": 0.1, "share_of_its_oxygens_on_Hf": 0.7}}, "Si_O_Si_bridges": 43, "oxygens_on_one_Si": 10, "O_O_bonds": 0}, "structure_from_the_learned_potentials": {"cell_angstrom": [10.5, 10.5, 31.0], "elements": "Si O O Si Si Si Si O O Si Si O Si O O O O O O Si O O Si O O O O Si O Si O Si O O O O O O Si O O O Si O Si O Si Si O Si O Si Si O O Si O O O O O O O Si O Si O O O O O O O O O O Hf O O O O O O Hf Hf O Hf Hf Hf Hf O Hf O O Hf Hf Hf O O O O O O Hf Hf O O O O O O O Hf O O Hf O O O O O Hf O Hf O O O O O O O Hf O Hf O Hf Hf O O O Hf O Hf Hf Po O Ta O O O O Ta O O O O O O O Po O O O Po O Po Po Po O", "tags": "1110011111001010100011011001101010001010101110000111001010011011011101011112112112111111121112112111212211211121221112212111221212211211211122111111111111111111111111111", "positions_angstrom": [[8.279, 10.008, 12.19], [4.758, 4.811, 10.804], [4.827, 9.207, 10.022], [3.596, 3.694, 6.835], [5.059, 10.08, 8.654], [7.545, 3.955, 12.732], [8.305, 10.237, 15.285], [5.515, 7.405, 15.398], [9.914, 8.479, 18.103], [1.602, 6.685, 11.864], [6.963, 6.134, 8.422], [6.933, 4.547, 8.712], [0.295, 9.215, 11.19], [4.485, 0.013, 5.444], [9.411, 5.965, 18.264], [4.47, 0.942, 7.958], [8.92, 0.973, 11.853], [0.477, 1.61, 8.101], [4.698, 9.013, 7.507], [1.615, 8.083, 7.293], [4.468, 5.638, 13.439], [10.094, 5.688, 9.568], [4.222, 6.594, 6.787], [9.905, 3.227, 10.754], [7.507, 3.804, 11.119], [10.227, 4.294, 7.444], [6.672, 10.283, 8.821], [2.564, 9.995, 13.291], [3.056, 3.301, 13.482], [5.058, 1.201, 6.441], [3.123, 6.666, 11.356], [3.952, 9.093, 6.043], [10.354, 10.265, 9.99], [4.401, 7.62, 5.507], [2.312, 8.982, 6.084], [0.42, 6.954, 7.221], [7.893, 5.424, 13.339], [8.428, 6.353, 7.719], [4.319, 3.46, 9.979], [5.656, 6.439, 7.53], [1.503, 6.985, 13.45], [4.059, 3.789, 8.382], [2.6, 2.26, 12.353], [3.2, 2.68, 10.878], [7.108, 3.233, 9.65], [4.502, 2.638, 5.99], [7.608, 0.792, 7.922], [0.862, 3.185, 7.919], [8.03, 2.126, 8.793], [6.099, 8.314, 10.628], [3.615, 8.742, 13.406], [0.339, 4.486, 10.36], [9.959, 5.845, 7.96], [2.048, 3.235, 6.818], [0.897, 7.754, 10.839], [10.395, 0.1, 8.355], [6.866, 7.317, 9.572], [1.39, 3.783, 9.345], [3.802, 5.15, 6.186], [1.328, 9.831, 12.26], [3.641, 8.698, 16.645], [8.996, 0.065, 7.493], [9.869, 10.321, 15.522], [4.51, 6.039, 11.851], [0.916, 9.347, 8.094], [9.864, 2.29, 12.075], [5.663, 2.533, 9.901], [7.022, 9.439, 11.359], [6.688, 1.162, 6.606], [0.995, 5.18, 11.646], [2.917, 7.122, 7.702], [8.95, 3.122, 13.173], [1.146, 8.257, 21.278], [1.558, 3.46, 20.75], [3.87, 7.322, 22.208], [6.795, 0.31, 25.556], [4.592, 3.842, 14.614], [6.51, 1.806, 20.869], [8.725, 6.087, 23.916], [6.576, 4.407, 19.674], [6.106, 3.693, 16.244], [9.989, 4.046, 23.174], [0.851, 2.585, 18.286], [8.304, 1.22, 19.705], [2.35, 1.79, 19.538], [7.733, 6.028, 16.181], [5.212, 2.945, 19.688], [3.411, 5.387, 18.506], [0.245, 2.42, 22.151], [5.323, 5.887, 24.425], [9.104, 7.709, 21.672], [5.63, 2.396, 22.774], [3.958, 4.851, 20.432], [3.636, 9.478, 24.384], [5.591, 10.302, 20.765], [10.381, 5.998, 22.583], [7.662, 7.665, 23.21], [1.487, 7.277, 16.411], [6.577, 1.986, 18.386], [2.107, 1.91, 16.138], [6.708, 4.888, 25.399], [6.218, 3.401, 13.447], [0.428, 7.588, 23.68], [5.555, 9.929, 24.365], [8.746, 8.519, 19.734], [6.435, 8.503, 21.697], [7.469, 2.753, 23.466], [6.376, 6.063, 22.659], [3.575, 3.238, 18.474], [3.811, 10.049, 21.739], [2.047, 2.55, 23.3], [4.098, 2.512, 21.429], [2.8, 0.622, 23.128], [6.121, 7.958, 24.536], [3.282, 4.712, 16.073], [0.294, 0.913, 16.905], [7.668, 1.231, 15.633], [6.441, 0.342, 22.748], [4.681, 4.174, 23.402], [7.323, 7.184, 19.276], [3.569, 6.618, 24.928], [2.947, 4.171, 22.193], [10.19, 5.453, 20.722], [3.314, 0.328, 16.332], [8.604, 9.344, 23.827], [9.948, 0.878, 23.271], [5.206, 6.147, 17.929], [8.96, 2.474, 25.505], [8.6, 3.759, 17.768], [1.896, 5.713, 22.893], [4.516, 1.364, 23.952], [7.28, 5.49, 18.202], [1.996, 0.246, 18.003], [8.238, 1.003, 24.386], [4.734, 8.679, 19.708], [10.268, 9.374, 22.549], [8.362, 4.13, 24.601], [9.502, 2.67, 20.498], [1.555, 0.911, 21.224], [9.377, 10.235, 20.782], [2.519, 7.746, 23.683], [1.514, 9.677, 23.432], [1.54, 3.759, 16.532], [10.297, 4.278, 19.222], [2.539, 8.918, 19.986], [5.612, 7.235, 11.748], [6.164, 1.82, 16.564], [9.426, 8.902, 11.989], [5.299, 0.077, 16.927], [7.522, 9.032, 16.055], [2.162, 10.148, 14.86], [10.22, 7.059, 16.789], [3.282, 0.83, 12.722], [2.693, 7.034, 19.31], [4.265, 0.934, 19.491], [4.548, 1.863, 15.458], [7.223, 9.926, 19.488], [9.501, 7.573, 15.141], [9.25, 0.861, 18.08], [3.109, 7.262, 14.828], [0.943, 2.098, 12.426], [7.839, 9.989, 13.742], [10.486, 5.096, 15.912], [5.381, 6.862, 20.918], [10.355, 2.6, 15.797], [7.506, 7.233, 14.501], [8.796, 3.924, 15.684], [5.594, 8.393, 17.247], [1.431, 4.995, 18.161]]}, "structure_after_r2SCAN": {"cell_angstrom": [10.5, 10.5, 31.0], "elements": "Si O O Si Si Si Si O O Si Si O Si O O O O O O Si O O Si O O O O Si O Si O Si O O O O O O Si O O O Si O Si O Si Si O Si O Si Si O O Si O O O O O O O Si O Si O O O O O O O O O O Hf O O O O O O Hf Hf O Hf Hf Hf Hf O Hf O O Hf Hf Hf O O O O O O Hf Hf O O O O O O O Hf O O Hf O O O O O Hf O Hf O O O O O O O Hf O Hf O Hf Hf O O O Hf O Hf Hf Po O Ta O O O O Ta O O O O O O O Po O O O Po O Po Po Po O", "tags": "1110011111001010100011011001101010001010101110000111001010011011011101011112112112111111121112112111212211211121221112212111221212211211211122111111111111111111111111111", "positions_angstrom": [[8.292, 10.063, 12.125], [4.81, 4.873, 10.75], [4.828, 9.222, 10.025], [3.596, 3.694, 6.835], [5.059, 10.08, 8.654], [7.501, 4.015, 12.678], [8.278, 10.343, 15.13], [5.539, 7.639, 15.197], [10.025, 8.645, 17.838], [1.629, 6.747, 11.808], [6.963, 6.134, 8.422], [6.933, 4.547, 8.712], [0.318, 9.265, 11.179], [4.485, 0.013, 5.444], [9.311, 6.143, 18.005], [4.47, 0.942, 7.958], [8.902, 1.041, 11.811], [0.477, 1.61, 8.101], [4.698, 9.013, 7.507], [1.615, 8.083, 7.293], [4.464, 5.706, 13.358], [10.105, 5.716, 9.564], [4.222, 6.594, 6.787], [9.891, 3.297, 10.748], [7.486, 3.787, 11.088], [10.227, 4.294, 7.444], [6.672, 10.283, 8.821], [2.594, 10.117, 13.232], [2.915, 3.45, 13.522], [5.058, 1.201, 6.441], [3.141, 6.723, 11.254], [3.952, 9.093, 6.043], [10.316, 10.28, 9.978], [4.401, 7.62, 5.507], [2.312, 8.982, 6.084], [0.42, 6.954, 7.221], [7.835, 5.499, 13.225], [8.428, 6.353, 7.719], [4.321, 3.507, 9.978], [5.656, 6.439, 7.53], [1.574, 7.097, 13.372], [4.059, 3.789, 8.382], [2.548, 2.391, 12.374], [3.184, 2.819, 10.918], [7.088, 3.223, 9.627], [4.502, 2.638, 5.99], [7.608, 0.792, 7.922], [0.862, 3.185, 7.919], [8.03, 2.126, 8.793], [6.119, 8.338, 10.592], [3.675, 8.903, 13.284], [0.359, 4.523, 10.352], [9.959, 5.845, 7.96], [2.048, 3.235, 6.818], [0.882, 7.8, 10.8], [10.395, 0.1, 8.355], [6.868, 7.314, 9.56], [1.39, 3.783, 9.345], [3.802, 5.15, 6.186], [1.401, 9.93, 12.156], [3.681, 8.836, 16.53], [8.996, 0.065, 7.493], [9.857, 10.429, 15.243], [4.522, 6.103, 11.775], [0.916, 9.347, 8.094], [9.835, 2.355, 12.058], [5.638, 2.538, 9.901], [7.104, 9.442, 11.247], [6.688, 1.162, 6.606], [1.035, 5.23, 11.62], [2.917, 7.122, 7.702], [8.909, 3.189, 13.144], [0.554, 8.546, 20.653], [1.373, 3.666, 20.472], [3.372, 7.824, 21.569], [6.61, 0.493, 25.249], [4.542, 3.983, 14.552], [6.341, 1.961, 20.563], [8.54, 6.27, 23.609], [6.424, 4.609, 19.451], [5.989, 3.839, 16.184], [9.804, 4.229, 22.868], [0.766, 2.71, 18.065], [8.187, 1.383, 19.397], [2.25, 1.974, 19.32], [7.536, 6.048, 15.957], [5.107, 3.12, 19.326], [3.251, 5.628, 18.164], [0.073, 2.598, 21.887], [5.137, 6.07, 24.118], [8.852, 7.863, 21.408], [5.443, 2.562, 22.445], [3.756, 5.21, 20.181], [3.45, 9.661, 24.077], [5.51, 10.448, 20.446], [10.177, 6.168, 22.293], [7.476, 7.848, 22.903], [1.617, 7.347, 16.208], [6.541, 2.128, 18.138], [2.095, 1.965, 16.062], [6.522, 5.071, 25.092], [6.191, 3.46, 13.433], [0.242, 7.77, 23.373], [5.37, 10.112, 24.058], [8.808, 8.675, 19.458], [6.169, 8.709, 21.452], [7.284, 2.936, 23.159], [6.068, 6.303, 22.323], [3.39, 3.521, 18.267], [3.75, 10.456, 21.421], [1.862, 2.733, 22.994], [3.932, 2.764, 21.036], [2.614, 0.804, 22.821], [5.935, 8.14, 24.229], [3.236, 4.895, 15.962], [0.258, 0.954, 16.687], [7.68, 1.37, 15.407], [6.255, 0.525, 22.441], [4.496, 4.356, 23.095], [7.263, 7.377, 19.03], [3.383, 6.801, 24.621], [2.777, 4.374, 21.872], [9.978, 5.638, 20.439], [3.324, 0.408, 16.324], [8.418, 9.527, 23.52], [9.762, 1.061, 22.964], [5.123, 6.378, 17.754], [8.774, 2.657, 25.198], [8.544, 3.891, 17.625], [1.71, 5.896, 22.586], [4.33, 1.547, 23.645], [7.207, 5.649, 17.978], [1.874, 0.264, 17.91], [8.052, 1.185, 24.079], [4.676, 8.906, 19.288], [10.061, 9.568, 22.268], [8.176, 4.312, 24.294], [9.349, 2.823, 20.237], [1.389, 1.096, 20.952], [9.177, 10.436, 20.536], [2.333, 7.928, 23.376], [1.328, 9.86, 23.125], [1.487, 3.823, 16.318], [10.195, 4.4, 18.998], [2.358, 9.031, 19.831], [5.633, 7.293, 11.739], [6.146, 1.932, 16.316], [9.486, 8.992, 12.057], [5.367, 0.188, 16.712], [7.571, 9.155, 15.967], [2.177, 10.207, 14.811], [10.345, 7.137, 16.651], [3.279, 0.992, 12.734], [2.488, 7.275, 18.924], [4.145, 1.166, 19.02], [4.487, 1.981, 15.327], [7.172, 10.042, 19.176], [9.499, 7.604, 15.091], [9.186, 0.962, 17.814], [3.195, 7.447, 14.709], [0.904, 2.166, 12.427], [7.72, 10.034, 13.629], [10.444, 5.165, 15.661], [5.182, 7.086, 20.527], [10.318, 2.666, 15.606], [7.491, 7.328, 14.394], [8.77, 3.994, 15.54], [5.626, 8.56, 17.152], [1.254, 5.177, 17.868]]}, "run_times": ["melt and quench of 2 cells with the learned potential PET-MAD, 64 runs (169 atoms): 2,143 to 4,948 s each on 4 vCPUs (AMD EPYC, Intel Xeon).", "r²SCAN relaxation, 128 runs (169 atoms): 543 to 2,041 s each on 16 vCPUs (AMD EPYC, Intel Xeon).", "HSE06 single point, 4 runs (169 atoms): 779 to 1,603 s each on 16 vCPUs (AMD EPYC)."]}